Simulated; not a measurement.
{"formula": "Y3RuPt2InSn2", "space_group": "Amm2", "property": "Mössbauer parameters", "of": {"nucleus": "99Ru"}, "method": {"name": "r²SCAN", "program": "dft", "known_error": "In our tests its isomer shifts missed 11 measured ones by 0.06 mm/s on average, of a range of 1.9."}, "notes": ["The parameters are for atoms at rest. Velocities are for the γ ray of 89.4 keV. The coupling is eQVzz, for the excited level's tabulated quadrupole moment Q of +231 mb (Stone, IAEA, INDC(NDS)-0833, 2021).", "The isomer shift is against Ru metal, from the density at the nucleus by a straight line that is fitted to the measured shifts of 11 sites. Four of those are complex ions, which we calculated in salts of our own choice. We haven't compared this nucleus's calculated couplings with measured ones.", "Spin–orbit coupling is left out, which can move the gradients at and beside Pt, In and Sn. In our tests it moved some heavy elements' by next to nothing, and Bi's in Bi₂Se₃ by over half."], "structure": {"cell": {"a": 3.802, "b": 13.245, "c": 7.655}, "sites": [["Y", "2a", 0, 0, 0], ["Y", "4d", 0, 0.2013, 0.3926], ["Ru", "2a", 0, 0, 0.6045], ["Pt", "4e", 0.5, 0.1672, 0.0942], ["In", "2b", 0.5, 0, 0.3352], ["Sn", "4e", 0.5, 0.1293, 0.7241]], "relaxed_in": "r²SCAN", "starting_structure": "a calculated one from the Open Quantum Materials Database"}, "values": {"sites": {"Ru": {"isomer_shift_mm_per_s": -0.46, "quadrupole_coupling_mm_per_s": 0.8, "Vzz_1e21_V_per_m2": 10.3, "asymmetry": 0.08, "Vzz_axis": "along a"}}}, "ground_state": {"method": "r²SCAN", "program": "dft", "energy_above_hull_meV_per_atom": 0, "magnetic_order": "none"}, "notes_on_the_results": {"notes": ["By Löwdin's projections, Ru's d orbitals hold 7.63 electrons, and dxy + dx²−y² − (dxz + dyz)/2 − dz² is +0.16, with z along the axis of Vzz. These counts move charge from anions to cations, so they compare only between sites with like neighbours, and to about 0.03 electron. A positive imbalance makes Vzz more positive, but uneven p orbitals, which aren't counted, often outweigh it."]}, "run_times": {"this_property": ["r²SCAN single point with electric field gradients, 2 runs (9 atoms): 24 s (1,056 k-points) and 38 s (2,048 k-points) on 16 vCPUs (AMD EPYC).", "r²SCAN single point (9 atoms, 480 k-points): 66 s on 4 vCPUs (AMD EPYC).", "Together these used 21 vCPU-minutes."]}}